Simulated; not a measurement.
{"formula": "TiPtP", "space_group": "P-62m", "property": "electric field gradients and quadrupole couplings", "method": {"name": "r²SCAN", "program": "dft", "known_error": "In our tests on 74 crystals, none a known magnet or with a U, 83 quadrupole couplings lay typically 10% from the measured ones, but small ones can be far off, and in four salts with nearly degenerate d orbitals Fe's Mössbauer splittings were mostly 1.6 to 3 times too large."}, "notes": ["The gradients are for atoms at rest. Vzz is the tensor's principal value of largest size. A coupling is the size of eQVzz/h, for the isotope's tabulated quadrupole moment Q (Stone, IAEA, INDC(NDS)-0833, 2021). A site's number counts its element's sites in the structure's order.", "Spin–orbit coupling is left out, which can move the gradients at and beside Pt. In our tests it moved some heavy elements' by next to nothing, and Bi's in Bi₂Se₃ by over half.", "The gradients are those of the magnetic state, whose order, uneven filling of the orbitals or slight distortion can give a site a gradient or an asymmetry that the structure's symmetry forbids. Where it makes a site's atoms differ, the largest is given. An NQR line leaves out the hyperfine field of that order, which would split it."], "caution": "Some of these results are doubtful; see the notes after them.", "structure": {"cell": {"a": 6.312, "c": 3.795}, "sites": [["Ti", "3f", 0.3967, 0, 0], ["Pt", "3g", 0.7275, 0, 0.5], ["P", "1a", 0, 0, 0], ["P", "2d", "1/3", "2/3", 0.5]], "relaxed_in": "r²SCAN", "starting_structure": "a calculated one from the Alexandria database"}, "values": {"sites": {"Ti": {"Vzz_1e21_V_per_m2": -3.59, "asymmetry": 0.11, "Vzz_axis": "at right angles to c (towards a neighbouring P)", "isotope": "49Ti", "quadrupole_coupling_size_MHz": 21.4, "highest_NQR_line_MHz": 4.59}, "Pt": {"Vzz_1e21_V_per_m2": null}, "P1": {"Vzz_1e21_V_per_m2": 5.97, "asymmetry": 0.0}, "P2": {"Vzz_1e21_V_per_m2": -2.15, "asymmetry": 0.0}}}, "ground_state": {"method": "r²SCAN", "program": "dft", "energy_above_hull_meV_per_atom": 82, "magnetic_order": "ferromagnetic", "kind_of_order_is_decided_in_this_method": false}, "notes_on_the_results": {"notes": ["In 10²¹ V/m², Vzz comes out as −13.5 (asymmetry 0.69) at Pt. That isn't given as a value, since it's what is left of large parts that cancel, on which our codes have disagreed.", "Among the atoms of Ti, Vzz lies along 3 different directions.", "At P1 and P2, a coarser mesh of k-points may change the gradient by up to a quarter, or by 0.04 × 10²¹ V/m² where it is small.", "The remaining notes are on the crystal's structure and ground state.", "The magnetic order is undecided, since the lowest states are too close to rank with confidence. DFT often gives a metal weak moments that the real one lacks, so this one's may not be real."]}, "run_times": {"this_property": ["r²SCAN single point with electric field gradients, 2 runs (9 atoms, spin-polarised): 50 s (1,700 k-points) and 97 s (3,718 k-points) on 16 vCPUs (AMD EPYC)."]}}